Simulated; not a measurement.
{"formula": "Pr3NiGa10", "space_group": "Pmmm", "property": "Bader charges", "method": {"name": "r²SCAN, with Bader's analysis of the density", "program": "our DFT code", "known_error": "In our tests on ten compounds of lanthanides with 4f in the core, our DFT code's charge on the lanthanide was 0.03 to 0.08 e higher than VASP's, and no other element's differed by more."}, "notes": ["Sites are numbered by element in the order of the structure's list, and are given only where an element's atoms differ by 0.05 e or more.", "A Bader charge is not an oxidation state: in a salt it's usually smaller, and in an alloy it also counts how the atoms share the space.", "Our own script averages the atoms' charges, and gives any maximum of the density on a bond between two like atoms of a non-metal or metalloid to those atoms.", "Electrons between the atoms, as in an electride, count as an atom's unless the density has a maximum there.", "The remaining notes are on the crystal's structure and ground state.", "Pr is calculated as trivalent, with its 4f electrons held in the core, so their moment and levels are left out. Its PAW file is pslibrary's, regenerated with an added f projector that was set by agreement with VASP."], "values": {"mean_charges_e": {"Pr": 1.44, "Ni": -0.57, "Ga": -0.38}, "charges_of_unlike_sites_e": {"Ga1": 0.02, "Ga2": -0.69, "Ga3": -0.57, "Ga4": -0.67, "Ga5": 0.02}, "mean_basin_volumes_Å3": {"Pr": 21.9, "Ni": 14.6, "Ga": 19.7}}, "structure": {"cell": {"a": 4.263, "b": 4.282, "c": 15.202}, "sites": [["Pr", "1a", 0, 0, 0], ["Pr", "2s", 0.5, 0, 0.2518], ["Ni", "1d", 0.5, 0, 0.5], ["Ga", "2q", 0, 0, 0.4161], ["Ga", "2r", 0, 0.5, 0.1583], ["Ga", "2r", 0, 0.5, 0.3177], ["Ga", "2t", 0.5, 0.5, 0.0809], ["Ga", "2t", 0.5, 0.5, 0.4159]], "relaxed_in": "r²SCAN", "starting_structure": "a calculated one from the Materials Project"}, "ground_state": {"method": "r²SCAN", "program": "our DFT code", "energy_above_hull_meV_per_atom": 0, "magnetic_order_without_4f_moments": "none"}, "run_times": {"this_property": ["Our DFT code, r²SCAN single point with Bader charges (14 atoms, 324 k-points): 22 s on 16 vCPUs (AMD EPYC)."]}}